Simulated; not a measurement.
{"formula": "Rb2ScGaBr6", "space_group": "R-3", "property": "effective masses", "method": {"name": "r²SCAN+rVV10 without spin–orbit coupling or phonons, as the bare bands' conductivity masses, averaged over each edge's carriers at 300 K", "program": "The DFT code and BoltzTraP2 26.3.1", "known_error": "In our tests against HSE06 with spin–orbit coupling, r²SCAN's mean masses were 8% off for the electrons of 12 semiconductors and 13% off for the holes of nine, which were mostly too light."}, "notes": ["A carrier's mass is the harmonic mean over directions.", "The distance to the next band is the least at one k-point, among the states within 0.1 eV of the edge.", "Coordinates of k are in the reciprocal axes of the conventional cell.", "The remaining notes are on the crystal's structure and ground state.", "The gap of a halide in r²SCAN+rVV10 is typically 25 to 35% too narrow, by our tests."], "structure": {"cell": {"a": 7.987, "c": 18.179}, "sites": [["Rb", "6c", 0, 0, 0.251], ["Sc", "3a", 0, 0, 0], ["Ga", "3b", 0, 0, 0.5], ["Br", "18f", 0.0297, 0.4442, 0.7496]], "relaxed_in": "r²SCAN+rVV10", "starting_structure": "a calculated one from the Open Quantum Materials Database"}, "values": {"electron_mass_mₑ": 2.0, "electron_masses_by_direction_mₑ": {"in the ab plane": 1.9, "along c": 2.4}, "electron_density_of_states_mass_mₑ": 4.1, "effective_density_of_conduction_states_at_300_K_per_cm3": 2.1e+20, "conduction_bottom_at": "zone-boundary point k = (0.5, 0, 0.5)", "distance_to_the_next_conduction_band_eV": 0.04, "hole_mass_mₑ": 1.0, "hole_masses_by_direction_mₑ": {"in the ab plane": 0.99, "along c": 1.1}, "hole_density_of_states_mass_mₑ": 2.2, "effective_density_of_valence_states_at_300_K_per_cm3": 8.1e+19, "valence_top_at": "zone-boundary point k = (0.5, 0, 0.5)", "distance_to_the_next_valence_band_eV": 1.14}, "ground_state": {"method": "r²SCAN+rVV10", "program": "dft", "energy_above_hull_meV_per_atom": 60, "magnetic_order": "none"}, "run_times": {"this_property": ["r²SCAN+rVV10 single point with band energies (10 atoms, 3×3×3 k-mesh, bands at 30 k-points): 15 s on 4 vCPUs (Intel Xeon).", "r²SCAN+rVV10 single point with band energies, 4 runs (10 atoms, 3×3×3 k-mesh): from 7 s (bands at 268 k-points) to 34 s (bands at 320 k-points) on 16 vCPUs, summing to 70 s.", "BoltzTraP2, band interpolation and Boltzmann transport (10 atoms, 4 bands, 490 irreducible k-points): 6 s on 4 vCPUs (AMD EPYC).", "Together these used 20 vCPU-minutes."]}}